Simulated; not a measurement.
{"formula": "Cu5Zn3", "space_group": "P4/mmm", "property": "Bader charges", "method": {"name": "r²SCAN, with Bader's analysis of the density", "program": "our DFT code", "known_error": "In our tests on over 100 crystals, our DFT code's and VASP's mean charges of an element differed by 0.01 e in the median, and by about 0.3 e at most, in perchlorates, where our DFT code's match a calculation with all the electrons."}, "notes": ["Sites are numbered by element in the order of the structure's list, and are given only where an element's atoms differ by 0.05 e or more.", "A Bader charge is not an oxidation state: in a salt it's usually smaller, and in an alloy it also counts how the atoms share the space.", "Our own script averages the atoms' charges, and gives any maximum of the density on a bond between two like atoms of a non-metal or metalloid to those atoms.", "Electrons between the atoms, as in an electride, count as an atom's unless the density has a maximum there."], "structure": {"cell": {"a": 2.934, "c": 11.325}, "sites": [["Cu", "1a", 0, 0, 0], ["Cu", "2g", 0, 0, 0.2526], ["Cu", "2h", 0.5, 0.5, 0.3748], ["Zn", "1b", 0, 0, 0.5], ["Zn", "2h", 0.5, 0.5, 0.1288]], "relaxed_in": "r²SCAN", "starting_structure": "a calculated one from the Alexandria database"}, "values": {"mean_charges_e": {"Cu": -0.11, "Zn": 0.19}, "charges_of_unlike_sites_e": {"Cu1": -0.17, "Cu2": -0.1, "Cu3": -0.1}, "mean_basin_volumes_Å3": {"Cu": 12.3, "Zn": 12.0}}, "ground_state": {"method": "r²SCAN", "program": "our DFT code", "energy_above_hull_meV_per_atom": 15, "magnetic_order": "none"}, "run_times": {"this_property": ["Our DFT code, r²SCAN single point with Bader charges (8 atoms, 864 k-points): 37 s on 4 vCPUs (Intel Xeon)."]}}